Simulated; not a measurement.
{"formula": "Bi3ScSe6", "space_group": "P2_1/m", "property": "surface energy and band edges", "of": {"face": "(1 0 0)", "termination": "Bi, with Se at 0.26 Å beneath it as cut"}, "method": {"name": "r²SCAN+rVV10 on a slab, with HSE06 for the band edges that are marked so", "program": "dft", "known_error": "In our tests on ten faces, ionisation energies were on average 0.4 eV off in HSE06 and 0.8 in r²SCAN, and up to 1.1 and 1.7 too low (MgO), and seven faces' affinities 0.3 and 0.4 eV off on average, and up to 0.9 and 1.2; the surface energy is untested."}, "notes": ["The cut breaks 12.6 Bi–Se (3.10 to 3.12 Å) and 4.2 Sc–Se (2.94 Å) bonds per nm², besides 4.2 Bi–Se (3.48 Å) contacts, for the two new faces together.", "The slab is bare and stoichiometric. A learned potential (PET-OMat) chose its cut and starting positions, from which r²SCAN+rVV10 relaxed it, with its middle held. A reconstruction may have been missed.", "The remaining notes are on the crystal's structure and ground state.", "The ground state's band edges weren't searched for again with spin–orbit coupling, so its gap with that may be too wide. The ground state's two gaps alone don't show whether spin–orbit coupling has inverted the bands.", "Without spin–orbit coupling, the gap in r²SCAN+rVV10 of a compound of Pb, Bi or Po can be far wider than the real one, as it is in PbTe and Bi₂Te₃.", "With spin–orbit coupling a gap in r²SCAN+rVV10 is usually too narrow, unless the bands are inverted, so it needn't be nearer the real one than the gap without."], "caution": "Some of these results are doubtful; see the notes after them.", "values": {"surface_energy_J_per_m2": 0.53, "ionisation_energy_eV": 4.89, "electron_affinity_eV": 3.98, "ionisation_energy_hse06_eV": 5.05, "electron_affinity_hse06_eV": 3.88, "gap_at_face_eV": 0.91, "tensile_surface_stress_averaged_over_directions_N_per_m": -1.3, "outer_atoms_move_out_from_slab_middle_A": {"Bi": -0.34}}, "structure": {"cell": {"a": 11.998, "b": 4.002, "c": 11.853, "beta": 106.01}, "sites": [["Bi", "2e", 0.018, 0.25, 0.3062], ["Bi", "2e", 0.4102, 0.25, 0.8518], ["Bi", "2e", 0.6626, 0.25, 0.5791], ["Sc", "2e", 0.8193, 0.25, 0.9659], ["Se", "2e", 0.0402, 0.25, 0.9043], ["Se", "2e", 0.2102, 0.25, 0.2216], ["Se", "2e", 0.3768, 0.25, 0.0726], ["Se", "2e", 0.4082, 0.25, 0.5886], ["Se", "2e", 0.7534, 0.25, 0.1869], ["Se", "2e", 0.8786, 0.25, 0.5279]], "relaxed_in": "r²SCAN+rVV10", "starting_structure": "a calculated one from the Alexandria database", "slab": {"atoms": 40, "thickness_A": 23.1, "surface_cell": {"a": 4.0, "b": 11.85, "gamma": 90.0}}}, "ground_state": {"method": "r²SCAN+rVV10", "program": "dft", "energy_above_hull_meV_per_atom": 85, "magnetic_order": "none"}, "notes_on_the_results": {"notes": ["Relaxing moves Se atoms by up to 1.0 Å, so the values are of a face that has rearranged, and may no longer end as it was cut.", "The surface energy isn't converged with thickness: a thinner slab gives 0.59 J/m².", "The surface stress isn't converged with thickness: a thinner slab gives -0.4 N/m.", "The values leave out spin–orbit coupling, which takes the crystal's gap from 0.91 to 0.35 eV, and can move both band edges. If it inverts the bands, the real face may have states that cross the gap.", "Another cut of this face gives 0.41 J/m²."]}, "run_times": {"this_property": ["The learned potential PET-OMat, first guess at the structure, which DFT may not use (20 atoms): 8 s on 4 vCPUs (Intel Xeon).", "The learned potential PET-OMat, screening and relaxations of candidate slabs, 3 runs (at most 128 atoms): from 47 s (1 face) to 8.9 min (13 faces) on 16 vCPUs, summing to 10 min.", "r²SCAN+rVV10 relaxation in a fixed cell (40 atoms, 8 k-points, cell with vacuum, 8 steps): 47 s on 16 vCPUs (AMD EPYC).", "r²SCAN+rVV10 relaxation in a fixed cell (20 atoms, 8 k-points, cell with vacuum, 6 steps): 33 s on 4 vCPUs (Intel Xeon 6975P-C).", "r²SCAN+rVV10 single point (40 atoms, 14 k-points, cell with vacuum): 3 s on one H100 GPU.", "r²SCAN+rVV10 single point, 4 runs (20 atoms): from 15 s (63 k-points) to 37 s (21 k-points, cell with vacuum) on 4 vCPUs, summing to 1.8 min.", "r²SCAN+rVV10 relaxation in a fixed cell, 6 runs (cell with vacuum): from 13 s (20 atoms, 8 k-points, 7 steps) to 65 s (60 atoms, 12 k-points, 7 steps) on 16 vCPUs, summing to 4.2 min.", "r²SCAN+rVV10 single point, 7 runs (cell with vacuum): from 9 s (20 atoms, 21 k-points) to 41 s (60 atoms, 14 k-points) on 16 vCPUs (AMD EPYC), summing to 2.5 min.", "r²SCAN+rVV10 single point, 3 runs (20 atoms, 8 k-points, cell with vacuum): 29 to 38 s each on 4 vCPUs, summing to 1.7 min.", "r²SCAN+rVV10 single point with band energies, 5 runs: from 7 s (20 atoms, 36 k-points, bands at 1 k-point) to 2.1 min (60 atoms, 14 k-points, bands at 21 k-points, cell with vacuum) on 16 vCPUs, summing to 4.7 min.", "r²SCAN+rVV10 single point with band energies (20 atoms, 18 k-points, bands at 1 k-point): 28 s on 4 vCPUs (Intel Xeon).", "HSE06 single point with band energies (20 atoms, 36 k-points, bands at 7 k-points): 33 s on 32 vCPUs (AMD EPYC).", "HSE06 single point, 4 runs (8 k-points, cell with vacuum): from 39 s (20 atoms) to 2.4 min (40 atoms) on 16 vCPUs, summing to 6.5 min.", "Together these used 8.4 vCPU-hours and 3 s of an H100.", "These runs were for 4 cuts of its faces together."]}}